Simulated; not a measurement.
{"formula": "YScO2(O2)", "space_group": "Cm", "property": "point defect", "of": {"defect": "S on O's site", "site": ["O", "2a", 0.7762, 0, 0.6639]}, "method": {"name": "HSE06 supercell at one k-point, with the atoms held where r²SCAN left them after a search in PBEsol, and corrected for its size", "program": "VASP 6.6.1, with our DFT code for the band gap and the permittivities, and pydefect 0.10.1 for the correction"}, "notes": ["An electron that might trap itself beside it wasn't sought. Only the nearest neighbours are listed, so longer bonds may be left out.", "The remaining notes are on the crystal's structure and ground state.", "The gap in r²SCAN is typically 20 to 30% too narrow, by our tests."], "caution": "Some of these results are doubtful; see the notes after them.", "values": {"host_band_gap_eV": 5.45, "stable_charges": null, "transition_levels": [{"charges": "+4/+3", "above_valence_band_eV": 1.31, "below_conduction_band_eV": 4.14}, {"charges": "+3/0", "above_valence_band_eV": null, "below_conduction_band_eV": null}, {"charges": "0/-2", "above_valence_band_eV": null, "below_conduction_band_eV": null}, {"charges": "-2/-4", "above_valence_band_eV": null, "below_conduction_band_eV": null}]}, "structure": {"cell": {"a": 6.687, "b": 3.558, "c": 5.945, "beta": 96.06}, "sites": [["Y", "2a", 0, 0, 0], ["Sc", "2a", 0.3608, 0, 0.4551], ["O", "2a", 0.038, 0, 0.3874], ["O", "2a", 0.3278, 0, 0.0969], ["O", "2a", 0.5855, 0, 0.7637], ["O", "2a", 0.7762, 0, 0.6639]], "relaxed_in": "r²SCAN", "starting_structure": "a calculated one from the Alexandria database"}, "ground_state": {"method": "r²SCAN", "program": "our DFT code", "energy_above_hull_meV_per_atom": 76, "magnetic_order": "none"}, "notes_on_the_results": {"notes": ["Charges from +4 to −4 were calculated, in a supercell of 78 atoms whose images lie 9.8 Å apart. There, at one mean-value k-point, away from Γ, VASP relaxed 33 defect structures with PBEsol, and then, with r²SCAN, the best at each charge that the defect held. A relaxation stops, often at its first step in the second functional, once it is predicted to gain under 4 meV more in the first or 8 meV in the second, and that gain is counted. One that runs out of steps may have up to 50 meV left. The size correction (after Kumagai and Oba) uses a static permittivity of 11.9 to 13.9 by axis. Of three sites it is on the one that is lowest at a charge of 0, by 0.48 and 3.12 eV in PBEsol. Its other charges were started only there, and on another site its levels may differ. Of the four sites that O has, only three were calculated.", "VASP then ran HSE06 on ten of the defect's structures and on the perfect cell, with the atoms held. Those are the states that were stable in r²SCAN or might become so, and the hybrid hasn't tested any other charge. The valence-band top is the perfect cell's highest level, moved by r²SCAN's step from its k-point to the true top, and the gap of 5.4 eV is HSE06's by our DFT code.", "The study in r²SCAN has these doubts. At a charge of −2, but for the move of the conduction-band bottom to HSE06's, electrons are bound hardly more deeply than in the perfect crystal, if at all, and may lie on the host. So that charge isn't counted. At a charge of −4, but for the move of the conduction-band bottom to HSE06's, electrons are bound hardly more deeply than in the perfect crystal, if at all, and may lie on the host. So that charge isn't counted. The closed shell at a charge of +2 came out unstable beside a stable open one, from whose structure it wasn't started. So a lower form or spin of it may have been missed, and its energy and levels aren't settled. That charge may be the lowest in mid-gap, so the energy there isn't settled. Whether a charge more negative than 0 is stable isn't known, since that turns on an energy that this method can't give. The hybrid ran only on its structures, so a level beside a charge of +2, −2 and −4 isn't settled here either.", "As the Fermi level rises through the gap, the defect's charge seems to go from +4 to +3, then 0, then −2, then −4. (+4/+3) lies 1.31 eV above the valence-band top and 4.14 eV below the conduction-band bottom. (+3/0) isn't settled, and came out 1.87 eV above the valence-band top and 3.58 eV below the conduction-band bottom. It takes more than one electron at once (negative U), and there the charge +2 lies 0.17 eV higher and +1 lies 0.74 eV higher. (0/−2) isn't settled, and came out 2.71 eV above the valence-band top and 2.74 eV below the conduction-band bottom. It takes more than one electron at once (negative U), and there the charge −1 lies 0.27 eV higher. (−2/−4) isn't settled, and came out 2.98 eV above the valence-band top and 2.47 eV below the conduction-band bottom. It takes more than one electron at once (negative U), and there the charge −3 lies 0.21 eV higher.", "Counting from the valence-band top, the study from r²SCAN's energies, in the same gap, has (+4/+3) at 1.08 eV; (+3/0) at 1.79 eV; (0/−2) at 2.65 eV; (−2/−4) at 2.91 eV. Not all of that study's levels are settled.", "At a charge of 0, it has 1 O at 1.63 Å, where O had 1 O at 1.46 Å. At a charge of −2, it has 1 O at 1.63 Å, where O had 1 O at 1.46 Å. At a charge of +3, with one unpaired electron and 90% of the atoms' spin on two O, it has 3 O at 1.51 to 1.53 Å, where O had 1 O at 1.46 Å, and lies 1.1 Å off the site, and one O atom has moved 1.3 Å towards the defect's site. At a charge of −4, it has 1 O at 1.64 Å, where O had 1 O at 1.46 Å. At a charge of +4, it has 3 O at 1.52 Å, where O had 1 O at 1.46 Å, and lies 1.0 Å off the site, and one O atom has moved 1.1 Å towards the defect's site.", "At a charge of +4, HSE06 leaves a force of 1.0 eV/Å, net of any in the perfect cell, on an atom, so that state might gain up to some tenths of an eV by relaxing.", "At a charge of −4 at least one starting structure didn't settle, or rearranged the whole cell, and is left out.", "HSE06 often makes so wide a gap too narrow, by a few tenths of an eV or, in the widest, by over 2 eV, so levels may lie further from one edge or both than is given, and one just inside the true gap may be missed."], "on_the_method": {"known_error": "This sort of defect wasn't checked systematically, but donors' levels deeper than 0.1 eV were 0.3 eV from measured ones on average, and anion vacancies' 0.5 eV."}}, "run_times": {"this_property": ["Our DFT code, r²SCAN single point (6 atoms, 128 k-points): 7 s on 4 vCPUs (Intel Xeon 6975P-C).", "Our DFT code, HSE06 single point with band energies (6 atoms, 100 k-points, bands at 5 k-points): 29 s on 16 vCPUs (AMD EPYC).", "Our DFT code, r²SCAN single point with band energies (6 atoms, 288 k-points, bands at 4 k-points): 7 s on 4 vCPUs (AMD EPYC).", "Our DFT code, r²SCAN DFPT Γ-point phonons, permittivity and Born charges with their ground state (6 atoms, 128 k-points, further k-points of its own for the field's response): 10 s on 16 vCPUs (AMD EPYC).", "pydefect, finite-size charge corrections, 57 runs: 2 to 8 s each on 4 vCPUs (AMD EPYC), summing to 3.1 min.", "Its runs, timed or not, include those on the perfect crystal, and the semilocal search for the defect's structures."]}}